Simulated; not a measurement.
{"formula": "Zr2Ni9Ga", "space_group": "P4/mmm", "property": "relaxed structure and formation energy", "method": {"name": "r²SCAN", "program": "dft", "known_error": "On magnetic metals in our tests, it missed measured formation enthalpies by 0.08 eV per atom and volumes by 2% on average. Its competing phases and elements may have used any of our builds. Put on one zero, their energies agreed within 0.13 meV per atom in nine of ten, but about one magnetic run in fifty ended in another state."}, "notes": ["A learned potential took the relaxation's first steps, and DFT finished it. No distortion of lower symmetry was looked for, except any that an order of spins or orbitals brings, so the crystal may be unstable against one.", "The hull is built from a list of measured and predicted phases of these elements, in the same method. Most of those were relaxed by a learned potential and then loosely by DFT, which in a few left the potential's cell as it was.", "In our tests the cohesive energies of 22 transition metals missed by 0.4 eV per atom on average, and a compound carries its elements' errors in proportion.", "The states at the Fermi level are averaged over about 0.1 eV.", "A label such as Ni1 counts that element's sites, in the structure's order.", "The formation energy is relative to ω-Zr (lower in r²SCAN than its usual form), ferromagnetic fcc Ni and α-Ga.", "Our list of phases has no other structure of this formula, so none was compared."], "caution": "Some of these results are doubtful; see the notes after them.", "values": {"formation_energy_eV_per_atom": -0.371, "energy_above_hull_meV_per_atom": 15, "cohesive_energy_eV_per_atom": 5.05, "band_gap_eV": 0.0, "states_at_fermi_level_per_eV_per_atom": 0.4, "unenhanced_sommerfeld_coefficient_mJ_per_K2_per_mol_of_atoms": 0.94, "density_g_per_cm3": 8.84, "volume_Å3_per_atom": 12.22, "magnetic_order": "ferromagnetic", "kind_of_order_is_decided_in_this_method": false, "net_moment_μB_per_formula_unit": 0.46, "dimensions_of_bonding": 3, "is_polar": false, "nearest_neighbours_Å": {"Ni–Ga": 2.48, "Ni–Ni": 2.48, "Zr–Ni": 2.6}, "neighbours": {"Zr": "12 Ni (4 at 2.60, 4 at 2.62 and 4 at 2.64 Å) [cuboctahedron]", "Ni1": "8 Ni at 2.48 Å and 4 Ga at 2.60 Å [cuboctahedron]", "Ni2": "8 Ni (4 at 2.60 and 4 at 2.63 Å) and 4 Zr at 2.64 Å [cuboctahedron]", "Ni3": "4 Zr at 2.60 Å and 8 Ni at 2.63 Å [cuboctahedron]", "Ni4": "8 Ni (2 at 2.48, 4 at 2.60 and 2 at 2.63 Å), 2 Ga at 2.48 Å and 2 Zr at 2.62 Å [cuboctahedron]", "Ga": "12 Ni (8 at 2.48 and 4 at 2.60 Å) [cuboctahedron]"}, "shortest_distances_of_other_pairs_Å": {"Zr–Ga": 3.52, "Zr–Zr": 3.68, "Ga–Ga": 3.68}, "lowest_mixture_of_other_formulas": [{"formula": "ZrNi3", "space_group": "P6_3/mmc", "share_of_atoms": 0.667, "formation_energy_eV_per_atom": -0.441, "structure_is_from": "the Materials Project"}, {"formula": "Ni3Ga", "space_group": "Pm-3m", "share_of_atoms": 0.333, "formation_energy_eV_per_atom": -0.278, "structure_is_from": "the Materials Project"}], "energy_above_that_mixture_meV_per_atom": 15}, "structure": {"cell": {"a": 3.681, "c": 10.821}, "sites": [["Zr", "2g", 0, 0, 0.3255], ["Ni", "1c", 0.5, 0.5, 0], ["Ni", "2e", 0, 0.5, 0.5], ["Ni", "2h", 0.5, 0.5, 0.3267], ["Ni", "4i", 0, 0.5, 0.1537], ["Ga", "1a", 0, 0, 0]], "relaxed_in": "r²SCAN", "before_relaxation": {"source": "a calculated one from the Alexandria database", "space_group": "P4/mmm", "cell": {"a": 3.72, "c": 10.978}, "sites": [["Zr", "2g", 0, 0, 0.3259], ["Ni", "1c", 0.5, 0.5, 0], ["Ni", "2e", 0, 0.5, 0.5], ["Ni", "2h", 0.5, 0.5, 0.3273], ["Ni", "4i", 0, 0.5, 0.1547], ["Ga", "1a", 0, 0, 0]]}}, "notes_on_the_results": {"notes": ["The relaxed crystal is itself among the listed phases, one from Alexandria.", "The magnetic order is undecided, since the lowest states are too close to rank with confidence. DFT often gives a metal weak moments that the real one lacks, so this one's may not be real."]}, "run_times": {"relaxation_and_ground_state": ["The learned potential PET-OMat, first guess at the structure, which DFT may not use (12 atoms): 15 s on 4 vCPUs (AMD EPYC).", "r²SCAN single point, 4 runs (12 atoms): from 12 s (256 k-points, light settings) to 21 s (256 k-points, spin-polarised, light settings) on 4 vCPUs (AMD EPYC), summing to 66 s.", "r²SCAN single point, 9 runs (spin-polarised): from 15 s (12 atoms, 588 k-points) to 58 s (24 atoms, 392 k-points) on 16 vCPUs, summing to 4.2 min.", "r²SCAN relaxation (12 atoms, 256 k-points, spin-polarised, 5 steps): 20 s on 16 vCPUs (AMD EPYC).", "r²SCAN single point with band energies (12 atoms, 784 k-points, bands at 156 k-points, spin-polarised): 23 s on 16 vCPUs (AMD EPYC).", "Together these used 84 vCPU-minutes."]}}